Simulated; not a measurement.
{"formula": "Ca2Pd6SiP", "space_group": "Pmmn", "property": "Bader charges", "method": {"name": "r²SCAN, with Bader's analysis of the density", "program": "our DFT code", "known_error": "In our tests on over 100 crystals, our DFT code's and VASP's mean charges of an element differed by 0.01 e in the median, and by about 0.3 e at most, in perchlorates, where our DFT code's match a calculation with all the electrons."}, "notes": ["Sites are numbered by element in the order of the structure's list, and are given only where an element's atoms differ by 0.05 e or more.", "A Bader charge is not an oxidation state: in a salt it's usually smaller, and in an alloy it also counts how the atoms share the space.", "Our own script averages the atoms' charges, and gives any maximum of the density on a bond between two like atoms of a non-metal or metalloid to those atoms.", "Electrons between the atoms, as in an electride, count as an atom's unless the density has a maximum there."], "values": {"mean_charges_e": {"Ca": 1.46, "Pd": -0.55, "Si": 0.6, "P": -0.21}, "charges_of_unlike_sites_e": {"Pd1": -0.52, "Pd2": -0.42, "Pd3": -0.72}, "mean_basin_volumes_Å3": {"Ca": 13.9, "Pd": 21.6, "Si": 13.6, "P": 15.3}}, "structure": {"origin_choice": 2, "cell": {"a": 5.615, "b": 8.675, "c": 7.661}, "sites": [["Ca", "4e", 0.25, 0.5132, 0.2279], ["Pd", "4e", 0.25, 0.0002, 0.6302], ["Pd", "4f", 0.006, 0.25, 0.499], ["Pd", "4f", 0.0074, 0.25, 0.0192], ["Si", "2a", 0.25, 0.25, 0.7637], ["P", "2b", 0.25, 0.75, 0.7463]], "relaxed_in": "r²SCAN", "starting_structure": "a calculated one from the Alexandria database"}, "ground_state": {"method": "r²SCAN", "program": "our DFT code", "energy_above_hull_meV_per_atom": 96, "magnetic_order": "none"}, "run_times": {"this_property": ["Our DFT code, r²SCAN single point with Bader charges (20 atoms, 240 k-points): 68 s on 16 vCPUs (Intel Xeon)."]}}